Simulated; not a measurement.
{"formula": "TiTaIrPt", "space_group": "I-4m2", "property": "orbital make-up of the electronic states", "method": {"name": "r²SCAN, with Löwdin's projections of the states", "program": "our DFT code", "known_error": "In our tests on 61 crystals, our DFT code and VASP agreed within 0.05 eV on a centre and 1 point on a share nine times in ten, but another choice of orbitals often changes a share by 10 to 60% of itself, and typically moves a centre by 0.1 eV, or by 0.3 for an early metal's d and 0.7 for a metal's p."}, "notes": ["Our DFT code projects the states on free atoms' orbitals, made orthogonal by Löwdin's method, and our own script averages over energy, so counts and shares are approximate.", "A shell's centre is the mean energy of the middle 80% of its filled states, over all its element's atoms, and its marks are the means around their 10% and 90% points. Its count includes its share of the bonds, so a formally empty shell has one too.", "Energies are from the Fermi level, and states are counted down to −12 eV, or −17 for Ti 3d and Ta 5d. A shell may have gaps between its marks, so its centre is a mean and needn't be a level. Weight in a distant band can pull a mark far out, and the centre too.", "Densities of states are of both spins, and are converged to about 5%, except beside narrow peaks and in dips. Those at the Fermi level are averaged over about 0.1 eV, so beside a steep edge they take in its tail.", "The rest of the states lies in shells that aren't named, such as most elements' outer s, or in no orbital, as between the atoms. Most metals' empty p shells aren't projected on, so their neighbours' counts and shares take in part of that weight.", "These states are calculated without spin–orbit coupling, which would split Ir 5d, Pt 5d and Ta 5d."], "caution": "The crystal's structure or ground state is in some doubt; see the notes after the results.", "structure": {"cell": {"a": 4.015, "c": 7.7}, "sites": [["Ti", "2a", 0, 0, 0], ["Ta", "2b", 0, 0, 0.5], ["Ir", "2c", 0, 0.5, 0.25], ["Pt", "2d", 0, 0.5, 0.75]], "relaxed_in": "r²SCAN", "starting_structure": "a calculated one from the Alexandria database"}, "values": {"filled_shells": {"Ti 3d": {"electrons_per_atom": 2.9, "centre_eV": -2.11, "lower_mark_eV": -5.6, "upper_mark_eV": -0.2}, "Ta 5d": {"electrons_per_atom": 4.0, "centre_eV": -2.95, "lower_mark_eV": -5.9, "upper_mark_eV": -0.4}, "Ir 5d": {"electrons_per_atom": 7.9, "centre_eV": -3.45, "lower_mark_eV": -5.7, "upper_mark_eV": -1.6}, "Pt 5d": {"electrons_per_atom": 8.8, "centre_eV": -4.39, "lower_mark_eV": -5.9, "upper_mark_eV": -2.1}}, "states_at_the_fermi_level_per_eV_per_atom": 0.78, "mean_states_per_eV_per_atom_in_ranges_from_the_fermi_level": {"−1.5 to 0 eV": 0.77, "−0.3 to 0 eV": 0.75, "0 to 0.3 eV": 0.73, "0 to 1.5 eV": 0.7}, "shares_at_the_fermi_level_percent": {"Ti 3d": 43, "Ta 5d": 30, "Ir 5d": 10, "Pt 5d": 6, "the rest": 10}, "states_at_the_fermi_level_per_eV_per_atom_of_its_element": {"Ti 3d": 1.34, "Ta 5d": 0.93, "Ir 5d": 0.33, "Pt 5d": 0.19}}, "ground_state": {"method": "r²SCAN", "program": "our DFT code", "energy_above_hull_meV_per_atom": 50, "magnetic_order": "antiferromagnetic", "kind_of_order_is_decided_in_this_method": false}, "notes_on_the_results": {"notes": ["Within 1.5 eV of the Fermi level the density of states, per eV and atom and averaged over about 0.1 eV, is highest (1.28) at the upper end of that range. Within 1.5 eV of the Fermi level it is lowest (0.56) at −1.05 eV.", "The remaining notes are on the crystal's structure and ground state.", "The magnetic order is undecided, since the lowest states are too close to rank with confidence. Only some starts reach its moments, and DFT often gives such a metal moments that the real one lacks, so this one's may not be real."]}, "run_times": {"this_property": ["Our DFT code, r²SCAN single point with density of states (8 atoms, 10×10×10 k-mesh, 18×18×18 k-mesh for the density of states, spin-polarised): 7.0 min on 16 vCPUs (AMD EPYC)."]}}